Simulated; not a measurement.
{"formula": "TlAlTe2", "space_group": "C2/m", "property": "band gap", "method": {"name": "HSE06, without phonons or spin–orbit coupling, but for the values that name the coupling", "program": "dft", "known_error": "In our tests on 56 compounds of Tl, Pb or Bi, HSE06 without spin–orbit coupling missed the measured gap by 0.5 eV on average, and was usually too wide."}, "notes": ["HSE06's band edges were sought on its k-mesh, at points where the ground state's bands lie at or near their edges, and where its own levels pointed to a narrower gap. So a place that symmetry doesn't fix is usually taken from those bands, and is only rough.", "The change that spin–orbit coupling makes to the gap is from HSE06 made self-consistent with it.", "In our tests on 16 gaps under 4 eV, HSE06 with the coupling was 0.2 eV narrower than measured on average, and it can be 1 eV narrower in an ionic crystal.", "Coordinates of k are in the reciprocal axes of the conventional cell."], "caution": "The crystal's structure or ground state is in some doubt; see the notes after the results.", "structure": {"cell": {"a": 7.231, "b": 12.445, "c": 6.649, "beta": 120.63}, "sites": [["Tl", "4g", 0, 0.2165, 0], ["Al", "4i", 0.4855, 0, 0.7362], ["Te", "4h", 0, 0.3341, 0.5], ["Te", "4i", 0.176, 0, 0.8354]], "relaxed_in": "r²SCAN+rVV10", "starting_structure": "a calculated one from the Alexandria database"}, "values": {"band_gap_eV": 1.22, "gap_type": "indirect", "valence_top_at": "zone-boundary point k = (0, 1, 0.5)", "conduction_bottom_at": "near k = (0.06, 1, 0.2)", "least_direct_gap_eV": 1.44, "least_direct_gap_at": "near k = (0.05, 1, 0.24)", "band_gap_with_spin_orbit_eV": 1.05, "least_direct_gap_with_spin_orbit_eV": 1.22}, "ground_state": {"method": "r²SCAN+rVV10", "program": "dft", "energy_above_hull_meV_per_atom": 32, "band_gap_eV": 1.04, "band_gap_with_spin_orbit_eV": 0.87, "magnetic_order": "none"}, "notes_on_the_results": {"notes": ["The remaining notes are on the crystal's structure and ground state.", "The crystal lies 32 meV per atom above another structure of this formula, one built by analogy with a form of TlGaTe₂, in space group I4/mcm."]}, "run_times": {"this_property": ["HSE06 single point with band energies, 2 runs (8 atoms): 7 s (20 k-points, bands at 3 k-points) and 21 s (60 k-points, bands at 5 k-points) on 16 vCPUs (Intel Xeon).", "HSE06+SOC single point with band energies (8 atoms, 20 k-points, bands at 3 k-points): 69 s on 16 vCPUs (Intel Xeon).", "Together these used 26 vCPU-minutes."]}}